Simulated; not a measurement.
{"formula": "Ir5In2Sn5", "space_group": "I4mm", "property": "Mössbauer parameters", "of": {"nucleus": "119Sn"}, "method": {"name": "r²SCAN", "program": "dft", "known_error": "In our tests its isomer shifts missed 27 measured ones by 0.12 mm/s on average, and its splittings were typically a quarter off, and too large for tin(II)."}, "notes": ["The parameters are for atoms at rest. Velocities are for the γ ray of 23.87 keV. The splitting has the sign of eQVzz, for the excited level's tabulated quadrupole moment Q of −132 mb (Stone, IAEA, INDC(NDS)-0833, 2021). A site's number counts its element's sites in the structure's order.", "The isomer shift is against CaSnO₃ or SnO₂, from the density at the nucleus by a straight line that is fitted to the measured shifts of 27 sites. How well it ranks similar crystals hasn't been tested.", "Spin–orbit coupling is left out, which can move the gradients at and beside Ir, In and Sn. In our tests it moved some heavy elements' by next to nothing, and Bi's in Bi₂Se₃ by over half."], "values": {"sites": {"Sn1": {"isomer_shift_mm_per_s": 1.72, "quadrupole_splitting_mm_per_s": 1.99, "Vzz_1e21_V_per_m2": -24.1, "asymmetry": 0, "Vzz_axis": "along c (towards a neighbouring Ir)"}, "Sn2": {"isomer_shift_mm_per_s": 1.67, "quadrupole_splitting_mm_per_s": 1.94, "Vzz_1e21_V_per_m2": -21.4, "asymmetry": 0.77, "Vzz_axis": "at 25° to its shortest bond (to Ir)"}}, "mean_isomer_shift_mm_per_s": 1.68}, "structure": {"cell": {"a": 8.595, "c": 6.467}, "sites": [["Ir", "2a", 0, 0, 0], ["Ir", "8d", 0.2375, 0, 0.3194], ["In", "4b", 0, 0.5, 0.0798], ["Sn", "2a", 0, 0, 0.6017], ["Sn", "8c", 0.2167, 0.2167, 0.991]], "relaxed_in": "r²SCAN", "starting_structure": "a calculated one, made by putting other elements into a structure from the Materials Project or the Crystallography Open Database and relaxing it with the learned potential PET-OMat"}, "ground_state": {"method": "r²SCAN", "program": "dft", "energy_above_hull_meV_per_atom": 29, "magnetic_order": "none"}, "notes_on_the_results": {"notes": ["By Löwdin's projections, Sn1's valence shell holds 1.45 s and 2.59 p electrons, of which the p orbital along the axis of Vzz holds 1.03 electrons, and the two across it 0.78 each on average; Sn2's valence shell holds 1.36 s and 2.55 p electrons, of which the p orbital along the axis of Vzz holds 1.00 electrons, and the two across it 0.78 each on average. These counts move charge from anions to cations, so they compare only between sites with like neighbours, and to about 0.03 electron. In our tests such counts followed large changes of a gradient, but not always those of about 10%. In a few test crystals an s electron was worth about +3.6 mm/s of shift, and a p electron −0.4."]}, "run_times": {"this_property": ["r²SCAN single point with electric field gradients (12 atoms, 768 k-points): 20 s on 16 vCPUs (AMD EPYC).", "r²SCAN single point with electric field gradients (12 atoms, 360 k-points): 33 s on 4 vCPUs (AMD EPYC).", "r²SCAN single point (12 atoms, 360 k-points): 37 s on 4 vCPUs (AMD EPYC).", "Together these used 10 vCPU-minutes."]}}